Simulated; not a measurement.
{"formula": "Sr4Ti5Si4O22", "space_group": "C2/m", "property": "shifts of the vibrations at Γ with pressure", "method": {"name": "harmonic modes at Γ, from force constants by perturbation theory in r²SCAN, in cells with 2% less and more volume, with the shape and atoms relaxed", "program": "The DFT code, with our own scripts for the modes and their slopes", "known_error": "In our tests on 14 insulators without moments, half of 62 measured slopes, all under 10 cm⁻¹ per GPa, were met within 0.4, and nine in ten within 1.1."}, "notes": ["A Grüneisen parameter is −d ln ν/d ln V, and a slope is that times the frequency over the bulk modulus, both at zero pressure and 0 K.", "In our tests, two codes' Grüneisen parameters differed by up to 0.15 for lines above 170 cm⁻¹, and mostly by up to 0.4 for those from 90 to 150, and none under 90 was compared. For a line near 90 cm⁻¹ that pressure softens fast, they were −5.9 and −4.4.", "Polar modes are taken at their transverse frequencies.", "The cell's angles change too, so the axes' changes needn't add up to the volume's.", "The remaining notes are on the crystal's structure and ground state.", "The gap in r²SCAN is typically 20 to 30% too narrow, by our tests."], "structure": {"cell": {"a": 13.962, "b": 5.631, "c": 11.887, "beta": 114.35}, "sites": [["Sr", "4i", 0.265, 0, 0.233], ["Sr", "4i", 0.4538, 0, 0.7604], ["Ti", "2a", 0, 0, 0], ["Ti", "4h", 0, 0.2574, 0.5], ["Ti", "4i", 0.2265, 0, 0.4995], ["Si", "4i", 0.0943, 0, 0.7701], ["Si", "4i", 0.3427, 0, 0.9534], ["O", "4i", 0.0302, 0, 0.8563], ["O", "4i", 0.0951, 0, 0.5004], ["O", "4i", 0.2215, 0, 0.8449], ["O", "4i", 0.3534, 0, 0.0905], ["O", "4i", 0.4075, 0, 0.5006], ["O", "8j", 0.0635, 0.2348, 0.6819], ["O", "8j", 0.1055, 0.2604, 0.0814], ["O", "8j", 0.2083, 0.2499, 0.3819]], "relaxed_in": "r²SCAN", "starting_structure": "a measured one from the Crystallography Open Database"}, "values": {"highest_mode_slope_cm-1_per_GPa": 8.3, "highest_mode_gruneisen_parameter": 1.04, "least_gruneisen_parameter_of_modes_from_50_cm-1": -1.2, "modes": [{"frequency_cm-1": 77, "symmetry": "Bg", "allowed_in": "Raman", "gruneisen_parameter": -0.2, "slope_cm-1_per_GPa": -0.1, "kinetic_energy_and_motion": "Sr 83%"}, {"frequency_cm-1": 89, "symmetry": "Bg", "allowed_in": "Raman", "gruneisen_parameter": 0.3, "slope_cm-1_per_GPa": 0.2, "kinetic_energy_and_motion": "Sr 66%, O 21%"}, {"frequency_cm-1": 96, "symmetry": "Au", "allowed_in": "infrared", "gruneisen_parameter": 1.6, "slope_cm-1_per_GPa": 1.1, "kinetic_energy_and_motion": "O 36%, Sr 31%, Ti 23%"}, {"frequency_cm-1": 97, "symmetry": "Ag", "allowed_in": "Raman", "gruneisen_parameter": 0.3, "slope_cm-1_per_GPa": 0.2, "kinetic_energy_and_motion": "Sr 63%, O 20%"}, {"frequency_cm-1": 105, "symmetry": "Bu", "allowed_in": "infrared", "gruneisen_parameter": 0.3, "slope_cm-1_per_GPa": 0.2, "kinetic_energy_and_motion": "Sr 38%, O 30%, Ti 27%"}, {"frequency_cm-1": 108, "symmetry": "Ag", "allowed_in": "Raman", "gruneisen_parameter": 2.0, "slope_cm-1_per_GPa": 1.6, "kinetic_energy_and_motion": "Sr 75%"}, {"frequency_cm-1": 110, "symmetry": "Au", "allowed_in": "infrared", "gruneisen_parameter": 1.7, "slope_cm-1_per_GPa": 1.3, "kinetic_energy_and_motion": "Sr 58%, Ti 30%"}, {"frequency_cm-1": 114, "symmetry": "Au", "allowed_in": "infrared", "gruneisen_parameter": 1.6, "slope_cm-1_per_GPa": 1.3, "kinetic_energy_and_motion": "Sr 67%, Ti 18%"}, {"frequency_cm-1": 129, "symmetry": "Bu", "allowed_in": "infrared", "gruneisen_parameter": 2.2, "slope_cm-1_per_GPa": 2.1, "kinetic_energy_and_motion": "Sr 56%, O 24%"}, {"frequency_cm-1": 136, "symmetry": "Bg", "allowed_in": "Raman", "gruneisen_parameter": 1.0, "slope_cm-1_per_GPa": 1.0, "kinetic_energy_and_motion": "Ti 75%, Sr 17%"}, {"frequency_cm-1": 138, "symmetry": "Ag", "allowed_in": "Raman", "gruneisen_parameter": -1.2, "slope_cm-1_per_GPa": -1.2, "kinetic_energy_and_motion": "O 69%, Sr 16%"}, {"frequency_cm-1": 138, "symmetry": "Bu", "allowed_in": "infrared", "gruneisen_parameter": 1.8, "slope_cm-1_per_GPa": 1.8, "kinetic_energy_and_motion": "Sr 67%, Ti 19%"}, {"frequency_cm-1": 142, "symmetry": "Bu", "allowed_in": "infrared", "gruneisen_parameter": 2.1, "slope_cm-1_per_GPa": 2.2, "kinetic_energy_and_motion": "Sr 58%, O 22%"}, {"frequency_cm-1": 146, "symmetry": "Bu", "allowed_in": "infrared", "gruneisen_parameter": 1.1, "slope_cm-1_per_GPa": 1.1, "kinetic_energy_and_motion": "Sr 54%, O 28%, Ti 15%"}, {"frequency_cm-1": 146, "symmetry": "Ag", "allowed_in": "Raman", "gruneisen_parameter": 1.9, "slope_cm-1_per_GPa": 2.0, "kinetic_energy_and_motion": "Ti 45%, Sr 42%"}, {"frequency_cm-1": 146, "symmetry": "Bg", "allowed_in": "Raman", "gruneisen_parameter": 0.0, "slope_cm-1_per_GPa": 0.0, "kinetic_energy_and_motion": "O 69%"}, {"frequency_cm-1": 147, "symmetry": "Au", "allowed_in": "infrared", "gruneisen_parameter": 0.7, "slope_cm-1_per_GPa": 0.7, "kinetic_energy_and_motion": "Ti 80%"}, {"frequency_cm-1": 153, "symmetry": "Ag", "allowed_in": "Raman", "gruneisen_parameter": 2.4, "slope_cm-1_per_GPa": 2.7, "kinetic_energy_and_motion": "Sr 68%, Ti 24%"}, {"frequency_cm-1": 160, "symmetry": "Bg", "allowed_in": "Raman", "gruneisen_parameter": 0.4, "slope_cm-1_per_GPa": 0.4, "kinetic_energy_and_motion": "O 53%, Si 21%, Ti 17%"}, {"frequency_cm-1": 168, "symmetry": "Ag", "allowed_in": "Raman", "gruneisen_parameter": 1.7, "slope_cm-1_per_GPa": 2.0, "kinetic_energy_and_motion": "Sr 77%, O 21%"}, {"frequency_cm-1": 182, "symmetry": "Au", "allowed_in": "infrared", "gruneisen_parameter": 1.08, "slope_cm-1_per_GPa": 1.4, "kinetic_energy_and_motion": "O 64%, Ti 34%"}, {"frequency_cm-1": 185, "symmetry": "Ag", "allowed_in": "Raman", "gruneisen_parameter": 1.51, "slope_cm-1_per_GPa": 2.0, "kinetic_energy_and_motion": "O 49%, Sr 42%"}, {"frequency_cm-1": 189, "symmetry": "Bu", "allowed_in": "infrared", "gruneisen_parameter": 2.5, "slope_cm-1_per_GPa": 3.4, "kinetic_energy_and_motion": "O 37%, Ti 36%, Sr 22%"}, {"frequency_cm-1": 191, "symmetry": "Bg", "allowed_in": "Raman", "gruneisen_parameter": 0.35, "slope_cm-1_per_GPa": 0.5, "kinetic_energy_and_motion": "O 85%; turns Si₂O₇ groups"}, {"frequency_cm-1": 195, "symmetry": "Bu", "allowed_in": "infrared", "gruneisen_parameter": 0.65, "slope_cm-1_per_GPa": 0.9, "kinetic_energy_and_motion": "O 62%, Ti 16%"}, {"frequency_cm-1": 215, "symmetry": "Au", "allowed_in": "infrared", "gruneisen_parameter": 0.56, "slope_cm-1_per_GPa": 0.9, "kinetic_energy_and_motion": "O 81%"}, {"frequency_cm-1": 221, "symmetry": "Bg", "allowed_in": "Raman", "gruneisen_parameter": 1.08, "slope_cm-1_per_GPa": 1.7, "kinetic_energy_and_motion": "O 52%, Ti 41%"}, {"frequency_cm-1": 224, "symmetry": "Au", "allowed_in": "infrared", "gruneisen_parameter": 0.43, "slope_cm-1_per_GPa": 0.7, "kinetic_energy_and_motion": "O 80%; turns Si₂O₇ groups"}, {"frequency_cm-1": 227, "symmetry": "Ag", "allowed_in": "Raman", "gruneisen_parameter": 1.05, "slope_cm-1_per_GPa": 1.7, "kinetic_energy_and_motion": "O 84%"}, {"frequency_cm-1": 228, "symmetry": "Bu", "allowed_in": "infrared", "gruneisen_parameter": 1.48, "slope_cm-1_per_GPa": 2.4, "kinetic_energy_and_motion": "O 56%, Ti 20%"}, {"frequency_cm-1": 237, "symmetry": "Au", "allowed_in": "infrared", "gruneisen_parameter": 1.9, "slope_cm-1_per_GPa": 3.2, "kinetic_energy_and_motion": "O 82%; stretches Ti–O"}, {"frequency_cm-1": 244, "symmetry": "Bg", "allowed_in": "Raman", "gruneisen_parameter": 1.07, "slope_cm-1_per_GPa": 1.9, "kinetic_energy_and_motion": "O 82%"}, {"frequency_cm-1": 245, "symmetry": "Bg", "allowed_in": "Raman", "gruneisen_parameter": 2.12, "slope_cm-1_per_GPa": 3.7, "kinetic_energy_and_motion": "O 88%"}, {"frequency_cm-1": 260, "symmetry": "Bu", "allowed_in": "infrared", "gruneisen_parameter": 1.06, "slope_cm-1_per_GPa": 2.0, "kinetic_energy_and_motion": "O 77%"}, {"frequency_cm-1": 262, "symmetry": "Ag", "allowed_in": "Raman", "gruneisen_parameter": 0.81, "slope_cm-1_per_GPa": 1.5, "kinetic_energy_and_motion": "O 94%"}, {"frequency_cm-1": 268, "symmetry": "Ag", "allowed_in": "Raman", "gruneisen_parameter": -1.1, "slope_cm-1_per_GPa": -2.1, "kinetic_energy_and_motion": "Ti 88%"}, {"frequency_cm-1": 272, "symmetry": "Au", "allowed_in": "infrared", "gruneisen_parameter": 1.34, "slope_cm-1_per_GPa": 2.6, "kinetic_energy_and_motion": "O 72%, Ti 25%"}, {"frequency_cm-1": 272, "symmetry": "Ag", "allowed_in": "Raman", "gruneisen_parameter": 1.24, "slope_cm-1_per_GPa": 2.4, "kinetic_energy_and_motion": "O 73%, Si 22%"}, {"frequency_cm-1": 284, "symmetry": "Au", "allowed_in": "infrared", "gruneisen_parameter": 1.3, "slope_cm-1_per_GPa": 2.7, "kinetic_energy_and_motion": "O 85%"}, {"frequency_cm-1": 292, "symmetry": "Bu", "allowed_in": "infrared", "gruneisen_parameter": 0.74, "slope_cm-1_per_GPa": 1.6, "kinetic_energy_and_motion": "O 66%, Ti 27%"}, {"frequency_cm-1": 294, "symmetry": "Bu", "allowed_in": "infrared", "gruneisen_parameter": 0.5, "slope_cm-1_per_GPa": 1.1, "kinetic_energy_and_motion": "O 50%, Ti 39%"}, {"frequency_cm-1": 306, "symmetry": "Bg", "allowed_in": "Raman", "gruneisen_parameter": 0.61, "slope_cm-1_per_GPa": 1.4, "kinetic_energy_and_motion": "O 82%; bends Si₂O₇ groups"}, {"frequency_cm-1": 308, "symmetry": "Ag", "allowed_in": "Raman", "gruneisen_parameter": 1.09, "slope_cm-1_per_GPa": 2.4, "kinetic_energy_and_motion": "O 83%"}, {"frequency_cm-1": 308, "symmetry": "Bu", "allowed_in": "infrared", "gruneisen_parameter": 0.88, "slope_cm-1_per_GPa": 1.9, "kinetic_energy_and_motion": "O 63%, Ti 32%"}, {"frequency_cm-1": 319, "symmetry": "Au", "allowed_in": "infrared", "gruneisen_parameter": 1.17, "slope_cm-1_per_GPa": 2.7, "kinetic_energy_and_motion": "O 95%"}, {"frequency_cm-1": 321, "symmetry": "Bu", "allowed_in": "infrared", "gruneisen_parameter": 1.16, "slope_cm-1_per_GPa": 2.7, "kinetic_energy_and_motion": "O 68%, Ti 29%"}, {"frequency_cm-1": 336, "symmetry": "Bg", "allowed_in": "Raman", "gruneisen_parameter": 0.93, "slope_cm-1_per_GPa": 2.2, "kinetic_energy_and_motion": "O 97%; bends Si₂O₇ groups"}, {"frequency_cm-1": 344, "symmetry": "Bu", "allowed_in": "infrared", "gruneisen_parameter": -0.47, "slope_cm-1_per_GPa": -1.1, "kinetic_energy_and_motion": "O 68%, Ti 31%"}, {"frequency_cm-1": 347, "symmetry": "Ag", "allowed_in": "Raman", "gruneisen_parameter": 0.89, "slope_cm-1_per_GPa": 2.2, "kinetic_energy_and_motion": "O 91%; bends Si₂O₇ groups"}, {"frequency_cm-1": 352, "symmetry": "Au", "allowed_in": "infrared", "gruneisen_parameter": 1.02, "slope_cm-1_per_GPa": 2.6, "kinetic_energy_and_motion": "O 88%; stretches Ti–O"}, {"frequency_cm-1": 357, "symmetry": "Bu", "allowed_in": "infrared", "gruneisen_parameter": 0.74, "slope_cm-1_per_GPa": 1.9, "kinetic_energy_and_motion": "O 83%; bends Si₂O₇ groups"}, {"frequency_cm-1": 367, "symmetry": "Ag", "allowed_in": "Raman", "gruneisen_parameter": 0.5, "slope_cm-1_per_GPa": 1.3, "kinetic_energy_and_motion": "O 89%; bends Si₂O₇ groups"}, {"frequency_cm-1": 373, "symmetry": "Au", "allowed_in": "infrared", "gruneisen_parameter": 0.69, "slope_cm-1_per_GPa": 1.9, "kinetic_energy_and_motion": "O 98%; bends Si₂O₇ groups"}, {"frequency_cm-1": 377, "symmetry": "Bu", "allowed_in": "infrared", "gruneisen_parameter": 0.91, "slope_cm-1_per_GPa": 2.5, "kinetic_energy_and_motion": "O 66%, Ti 24%"}, {"frequency_cm-1": 394, "symmetry": "Bg", "allowed_in": "Raman", "gruneisen_parameter": 0.76, "slope_cm-1_per_GPa": 2.1, "kinetic_energy_and_motion": "O 98%; bends Si₂O₇ groups"}, {"frequency_cm-1": 398, "symmetry": "Bu", "allowed_in": "infrared", "gruneisen_parameter": 0.26, "slope_cm-1_per_GPa": 0.8, "kinetic_energy_and_motion": "O 71%, Ti 22%; bends Si₂O₇ groups"}, {"frequency_cm-1": 406, "symmetry": "Ag", "allowed_in": "Raman", "gruneisen_parameter": 0.63, "slope_cm-1_per_GPa": 1.8, "kinetic_energy_and_motion": "O 71%, Si 27%"}, {"frequency_cm-1": 411, "symmetry": "Au", "allowed_in": "infrared", "gruneisen_parameter": 0.5, "slope_cm-1_per_GPa": 1.5, "kinetic_energy_and_motion": "O 92%; bends Si₂O₇ groups"}, {"frequency_cm-1": 438, "symmetry": "Ag", "allowed_in": "Raman", "gruneisen_parameter": 0.9, "slope_cm-1_per_GPa": 2.9, "kinetic_energy_and_motion": "O 75%, Si 23%; bends Si₂O₇ groups"}, {"frequency_cm-1": 439, "symmetry": "Bg", "allowed_in": "Raman", "gruneisen_parameter": 1.33, "slope_cm-1_per_GPa": 4.2, "kinetic_energy_and_motion": "O 93%; stretches Ti–O"}, {"frequency_cm-1": 447, "symmetry": "Bg", "allowed_in": "Raman", "gruneisen_parameter": 0.94, "slope_cm-1_per_GPa": 3.0, "kinetic_energy_and_motion": "O 60%, Ti 40%"}, {"frequency_cm-1": 459, "symmetry": "Bu", "allowed_in": "infrared", "gruneisen_parameter": 0.35, "slope_cm-1_per_GPa": 1.2, "kinetic_energy_and_motion": "O 47%, Si 31%, Ti 21%; bends Si₂O₇ groups"}, {"frequency_cm-1": 468, "symmetry": "Au", "allowed_in": "infrared", "gruneisen_parameter": 1.3, "slope_cm-1_per_GPa": 4.4, "kinetic_energy_and_motion": "O 96%; stretches Ti–O"}, {"frequency_cm-1": 470, "symmetry": "Ag", "allowed_in": "Raman", "gruneisen_parameter": 1.45, "slope_cm-1_per_GPa": 4.9, "kinetic_energy_and_motion": "O 99%; stretches Ti–O"}, {"frequency_cm-1": 476, "symmetry": "Bg", "allowed_in": "Raman", "gruneisen_parameter": 0.72, "slope_cm-1_per_GPa": 2.5, "kinetic_energy_and_motion": "O 99%; stretches Ti–O"}, {"frequency_cm-1": 486, "symmetry": "Bg", "allowed_in": "Raman", "gruneisen_parameter": 0.69, "slope_cm-1_per_GPa": 2.4, "kinetic_energy_and_motion": "O 62%, Si 36%; bends Si₂O₇ groups"}, {"frequency_cm-1": 496, "symmetry": "Bu", "allowed_in": "infrared", "gruneisen_parameter": 1.34, "slope_cm-1_per_GPa": 4.8, "kinetic_energy_and_motion": "O 79%; bends Si₂O₇ groups"}, {"frequency_cm-1": 498, "symmetry": "Bg", "allowed_in": "Raman", "gruneisen_parameter": 0.79, "slope_cm-1_per_GPa": 2.9, "kinetic_energy_and_motion": "O 86%; stretches Ti–O"}, {"frequency_cm-1": 502, "symmetry": "Au", "allowed_in": "infrared", "gruneisen_parameter": 1.03, "slope_cm-1_per_GPa": 3.7, "kinetic_energy_and_motion": "O 67%, Si 25%; bends Si₂O₇ groups"}, {"frequency_cm-1": 504, "symmetry": "Bu", "allowed_in": "infrared", "gruneisen_parameter": 0.73, "slope_cm-1_per_GPa": 2.6, "kinetic_energy_and_motion": "O 64%, Si 22%; bends Si₂O₇ groups"}, {"frequency_cm-1": 505, "symmetry": "Ag", "allowed_in": "Raman", "gruneisen_parameter": 0.67, "slope_cm-1_per_GPa": 2.4, "kinetic_energy_and_motion": "O 83%, Si 16%; bends Si₂O₇ groups"}, {"frequency_cm-1": 510, "symmetry": "Ag", "allowed_in": "Raman", "gruneisen_parameter": 0.39, "slope_cm-1_per_GPa": 1.4, "kinetic_energy_and_motion": "O 69%, Si 17%; bends Si₂O₇ groups"}, {"frequency_cm-1": 531, "symmetry": "Ag", "allowed_in": "Raman", "gruneisen_parameter": 0.59, "slope_cm-1_per_GPa": 2.2, "kinetic_energy_and_motion": "O 63%, Si 19%, Ti 18%; bends Si₂O₇ groups"}, {"frequency_cm-1": 545, "symmetry": "Au", "allowed_in": "infrared", "gruneisen_parameter": 0.8, "slope_cm-1_per_GPa": 3.1, "kinetic_energy_and_motion": "O 76%, Si 23%; bends Si₂O₇ groups"}, {"frequency_cm-1": 548, "symmetry": "Ag", "allowed_in": "Raman", "gruneisen_parameter": 0.35, "slope_cm-1_per_GPa": 1.4, "kinetic_energy_and_motion": "O 64%, Ti 24%"}, {"frequency_cm-1": 552, "symmetry": "Bu", "allowed_in": "infrared", "gruneisen_parameter": 0.93, "slope_cm-1_per_GPa": 3.7, "kinetic_energy_and_motion": "O 85%; stretches Ti–O"}, {"frequency_cm-1": 556, "symmetry": "Bu", "allowed_in": "infrared", "gruneisen_parameter": 0.59, "slope_cm-1_per_GPa": 2.4, "kinetic_energy_and_motion": "O 61%, Si 20%, Ti 18%; bends Si₂O₇ groups"}, {"frequency_cm-1": 570, "symmetry": "Bg", "allowed_in": "Raman", "gruneisen_parameter": 1.03, "slope_cm-1_per_GPa": 4.2, "kinetic_energy_and_motion": "O 69%, Si 21%; bends Si₂O₇ groups"}, {"frequency_cm-1": 604, "symmetry": "Bg", "allowed_in": "Raman", "gruneisen_parameter": 0.75, "slope_cm-1_per_GPa": 3.2, "kinetic_energy_and_motion": "O 61%, Ti 38%; stretches Ti–O"}, {"frequency_cm-1": 619, "symmetry": "Ag", "allowed_in": "Raman", "gruneisen_parameter": 0.3, "slope_cm-1_per_GPa": 1.4, "kinetic_energy_and_motion": "O 76%, Ti 23%; stretches Ti–O"}, {"frequency_cm-1": 636, "symmetry": "Bu", "allowed_in": "infrared", "gruneisen_parameter": 0.54, "slope_cm-1_per_GPa": 2.5, "kinetic_energy_and_motion": "O 49%, Si 28%, Ti 23%; stretches Ti–O"}, {"frequency_cm-1": 645, "symmetry": "Bu", "allowed_in": "infrared", "gruneisen_parameter": 0.77, "slope_cm-1_per_GPa": 3.6, "kinetic_energy_and_motion": "O 57%, Ti 40%; stretches Ti–O"}, {"frequency_cm-1": 651, "symmetry": "Au", "allowed_in": "infrared", "gruneisen_parameter": 0.52, "slope_cm-1_per_GPa": 2.4, "kinetic_energy_and_motion": "O 93%; stretches Ti–O"}, {"frequency_cm-1": 659, "symmetry": "Ag", "allowed_in": "Raman", "gruneisen_parameter": 0.57, "slope_cm-1_per_GPa": 2.7, "kinetic_energy_and_motion": "O 66%, Si 26%"}, {"frequency_cm-1": 664, "symmetry": "Ag", "allowed_in": "Raman", "gruneisen_parameter": 0.59, "slope_cm-1_per_GPa": 2.8, "kinetic_energy_and_motion": "O 53%, Si 38%"}, {"frequency_cm-1": 667, "symmetry": "Bu", "allowed_in": "infrared", "gruneisen_parameter": 0.62, "slope_cm-1_per_GPa": 3.0, "kinetic_energy_and_motion": "O 44%, Si 36%, Ti 21%"}, {"frequency_cm-1": 718, "symmetry": "Bu", "allowed_in": "infrared", "gruneisen_parameter": 0.74, "slope_cm-1_per_GPa": 3.8, "kinetic_energy_and_motion": "O 99%; stretches Ti–O"}, {"frequency_cm-1": 775, "symmetry": "Au", "allowed_in": "infrared", "gruneisen_parameter": 1.17, "slope_cm-1_per_GPa": 6.5, "kinetic_energy_and_motion": "O 55%, Si 43%; stretches Si–O antisymmetrically"}, {"frequency_cm-1": 784, "symmetry": "Bg", "allowed_in": "Raman", "gruneisen_parameter": 1.27, "slope_cm-1_per_GPa": 7.1, "kinetic_energy_and_motion": "O 62%, Si 38%; stretches Si–O antisymmetrically"}, {"frequency_cm-1": 792, "symmetry": "Bu", "allowed_in": "infrared", "gruneisen_parameter": 1.15, "slope_cm-1_per_GPa": 6.5, "kinetic_energy_and_motion": "O 81%, Si 18%; stretches Si–O"}, {"frequency_cm-1": 809, "symmetry": "Ag", "allowed_in": "Raman", "gruneisen_parameter": 0.59, "slope_cm-1_per_GPa": 3.5, "kinetic_energy_and_motion": "O 91%; stretches Ti–O"}, {"frequency_cm-1": 824, "symmetry": "Ag", "allowed_in": "Raman", "gruneisen_parameter": 1.21, "slope_cm-1_per_GPa": 7.2, "kinetic_energy_and_motion": "O 82%, Si 17%; stretches Si–O"}, {"frequency_cm-1": 874, "symmetry": "Bg", "allowed_in": "Raman", "gruneisen_parameter": 0.95, "slope_cm-1_per_GPa": 6.0, "kinetic_energy_and_motion": "O 59%, Si 41%; stretches Si–O antisymmetrically"}, {"frequency_cm-1": 888, "symmetry": "Bu", "allowed_in": "infrared", "gruneisen_parameter": 0.84, "slope_cm-1_per_GPa": 5.4, "kinetic_energy_and_motion": "O 65%, Si 34%; stretches Si–O"}, {"frequency_cm-1": 917, "symmetry": "Au", "allowed_in": "infrared", "gruneisen_parameter": 0.92, "slope_cm-1_per_GPa": 6.1, "kinetic_energy_and_motion": "O 66%, Si 34%; stretches Si–O antisymmetrically"}, {"frequency_cm-1": 934, "symmetry": "Bu", "allowed_in": "infrared", "gruneisen_parameter": 1.27, "slope_cm-1_per_GPa": 8.6, "kinetic_energy_and_motion": "O 75%, Si 24%; stretches Si–O"}, {"frequency_cm-1": 950, "symmetry": "Ag", "allowed_in": "Raman", "gruneisen_parameter": 0.75, "slope_cm-1_per_GPa": 5.1, "kinetic_energy_and_motion": "O 81%, Si 19%; stretches Si–O"}, {"frequency_cm-1": 1017, "symmetry": "Ag", "allowed_in": "Raman", "gruneisen_parameter": 1.04, "slope_cm-1_per_GPa": 7.6, "kinetic_energy_and_motion": "O 70%, Si 30%; stretches Si–O"}, {"frequency_cm-1": 1061, "symmetry": "Bu", "allowed_in": "infrared", "gruneisen_parameter": 0.93, "slope_cm-1_per_GPa": 7.1, "kinetic_energy_and_motion": "O 76%, Si 23%; stretches Si–O antisymmetrically"}, {"frequency_cm-1": 1068, "symmetry": "Ag", "allowed_in": "Raman", "gruneisen_parameter": 0.72, "slope_cm-1_per_GPa": 5.5, "kinetic_energy_and_motion": "O 63%, Si 37%; stretches Si–O antisymmetrically"}, {"frequency_cm-1": 1087, "symmetry": "Ag", "allowed_in": "Raman", "gruneisen_parameter": 1.34, "slope_cm-1_per_GPa": 10.5, "kinetic_energy_and_motion": "O 81%, Si 19%; stretches Si–O antisymmetrically"}, {"frequency_cm-1": 1107, "symmetry": "Bu", "allowed_in": "infrared", "gruneisen_parameter": 1.04, "slope_cm-1_per_GPa": 8.3, "kinetic_energy_and_motion": "O 69%, Si 30%; stretches Si–O antisymmetrically"}], "bulk_modulus_GPa": 139, "percent_change_of_axes_for_1_percent_of_volume": {"a": 0.5, "b": 0.25, "c": 0.27}}, "ground_state": {"method": "r²SCAN", "program": "dft", "energy_above_hull_meV_per_atom": 0, "magnetic_order": "none"}, "notes_on_the_results": {"notes": ["A separate calculation of its harmonic spectrum, by frozen waves, found no imaginary mode at its own wavevectors."]}, "run_times": {"this_property": ["r²SCAN relaxation in a fixed cell, 7 runs (35 atoms, 98 k-points): from 29 s (4 steps) to 56 s (6 steps) on 16 vCPUs (AMD EPYC), summing to 4.9 min.", "r²SCAN DFPT Γ-point phonons with their ground state, 3 runs (35 atoms, 50 k-points): 87 s to 2.8 min each on 16 vCPUs, summing to 6.5 min.", "Together these used 3.0 vCPU-hours."]}}